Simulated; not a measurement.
{"formula": "ZrCrP", "space_group": "P4/nmm", "property": "electric field gradients and quadrupole couplings", "method": {"name": "r²SCAN", "program": "dft", "known_error": "In our tests on 74 crystals, none a known magnet or with a U, 83 quadrupole couplings lay typically 10% from the measured ones, but small ones can be far off, and in four salts with nearly degenerate d orbitals Fe's Mössbauer splittings were mostly 1.6 to 3 times too large."}, "notes": ["The gradients are for atoms at rest. Vzz is the tensor's principal value of largest size. A coupling is the size of eQVzz/h, for the isotope's tabulated quadrupole moment Q (Stone, IAEA, INDC(NDS)-0833, 2021).", "The gradients are those of the magnetic state, whose order, uneven filling of the orbitals or slight distortion can give a site a gradient or an asymmetry that the structure's symmetry forbids. Where it makes a site's atoms differ, the largest is given. An NQR line leaves out the hyperfine field of that order, which would split it.", "The remaining notes are on the crystal's structure and ground state.", "r²SCAN puts the magnetic metals Cr, Fe and Co too low in energy beside many of their compounds, so one that has been made can seem unstable, most of all where that element is among its competing phases.", "r²SCAN can give a metal moments that are too large, or that the real one lacks, and can choose the wrong order.", "r²SCAN's large moments on Cr made several metals' volumes over 5% too large in our tests."], "caution": "Some of these results are doubtful; see the notes after them.", "values": {"sites": {"Zr": {"Vzz_1e21_V_per_m2": -3.55, "asymmetry": 0.0, "isotope": "91Zr", "quadrupole_coupling_size_MHz": 15.1, "highest_NQR_line_MHz": 4.54}, "Cr": {"Vzz_1e21_V_per_m2": 1.61, "asymmetry": 0.0, "Vzz_axis": "along c", "isotope": "53Cr", "quadrupole_coupling_size_MHz": 5.82, "highest_NQR_line_MHz": 2.91}, "P": {"Vzz_1e21_V_per_m2": 1.5, "asymmetry": 0.0}}}, "structure": {"origin_choice": 2, "cell": {"a": 3.669, "c": 6.879}, "sites": [["Zr", "2c", 0.25, 0.25, 0.3503], ["Cr", "2a", 0.75, 0.25, 0], ["P", "2c", 0.25, 0.25, 0.7556]], "relaxed_in": "r²SCAN", "starting_structure": "a calculated one from the Alexandria database"}, "ground_state": {"method": "r²SCAN", "program": "dft", "energy_above_hull_meV_per_atom": 33, "magnetic_order": "antiferromagnetic"}, "notes_on_the_results": {"notes": ["By Löwdin's projections, Cr's d orbitals hold 5.15 electrons, and dxy + dx²−y² − (dxz + dyz)/2 − dz² is +0.05, with z along the axis of Vzz. These counts move charge from anions to cations, so they compare only between sites with like neighbours, and to about 0.03 electron. A positive imbalance makes Vzz more positive, but uneven p orbitals, which aren't counted, often outweigh it.", "At Zr and P, a coarser mesh of k-points may change the gradient by up to a quarter, or by 0.04 × 10²¹ V/m² where it is small.", "The remaining notes are on the crystal's structure and ground state.", "The crystal's relaxation began in space group C2/m with 6 atoms in the primitive cell, and ended within 0.03 Å of the higher symmetry of space group P4/nmm.", "Another structure of this formula, one from the Materials Project in space group Pnma, lies 12 meV per atom below the crystal."]}, "run_times": {"this_property": ["r²SCAN single point with electric field gradients, 2 runs (6 atoms, spin-polarised): 26 s (1,944 k-points) and 45 s (4,096 k-points) on 16 vCPUs (AMD EPYC).", "r²SCAN single point (6 atoms, 968 k-points, spin-polarised): 52 s on 4 vCPUs (AMD EPYC).", "Together these used 22 vCPU-minutes."]}}